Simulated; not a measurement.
{"formula": "PbFeO(BO3)", "space_group": "Pnma", "property": "the elastic constants, and the bulk, shear and Young's moduli, in HSE06+D3", "method": {"name": "small strains in HSE06, starting from the crystal as relaxed in HSE06+D3", "program": "dft", "run_in": "HSE06+D3", "as_run": ["The DFT code strained the relaxed crystal in HSE06+D3. Its stresses aren't corrected for its coarse k-mesh, since we make no such correction for a magnetic insulator."], "by_quantity": ["bulk modulus: HSE06+D3, Hill's mean"], "in_general": "The crystal is relaxed in HSE06, with D3 dispersion if its ground state is in HSE06+D3 or has layers, chains or molecules, and strained slightly along each independent direction, in its magnetic order. Each cell's atoms are relaxed on a coarse k-mesh, and r²SCAN's change of stress on a fine one corrects for that, except in magnetic, correlated or nearly gapless insulators. The moduli are Hill's means at 0 K. The DFT code relaxes the crystal and each strained cell's atoms, and gives the stresses. Our own scripts combine them and fit the constants."}, "notes": ["The DFT code strained the relaxed crystal in HSE06+D3. Its stresses aren't corrected for its coarse k-mesh, since we make no such correction for a magnetic insulator."], "caution": "Some of these results are doubtful; see the notes after them.", "structure": {"cell": {"a": 7.026, "b": 5.958, "c": 8.255}, "sites": [["Pb", "4c", 0.0647, 0.25, 0.3593], ["Fe", "4a", 0, 0, 0], ["B", "4c", 0.2812, 0.25, 0.7685], ["O", "4c", 0.1822, 0.25, 0.9118], ["O", "4c", 0.3956, 0.25, 0.3829], ["O", "8d", 0.1672, 0.5504, 0.1976]], "relaxed_in": "HSE06+D3", "starting_structure": "a measured one from the Crystallography Open Database"}, "values": {"bulk_modulus_in_HSE06+D3_in_GPa": 78, "shear_modulus_in_HSE06+D3_in_GPa": 39, "Young's_modulus_in_HSE06+D3_in_GPa": 100}, "notes_on_the_results": {"notes": ["Elastic constants in GPa (atoms relaxed under strains of about 1%, x along a and y in the plane of a and b): C₁₁ = 72.4, C₁₂ = 43.3, C₁₃ = 76.0, C₂₂ = 209, C₂₃ = 83.4, C₃₃ = 122, C₄₄ = 74.5, C₅₅ = 65.5, C₆₆ = 50.3.", "A polycrystal, by Hill's mean: bulk modulus 77.8 GPa, shear modulus 38.8 GPa, Young's modulus 99.9 GPa, Poisson's ratio 0.29. The crystal is so anisotropic that the mean is only a rough guide, since Reuss's and Voigt's bounds put the bulk modulus between 65.8 and 89.9 GPa and the shear modulus between 26.2 and 51.5 GPa."]}, "run_times": {"this_calculation": ["HSE06+D3 relaxation in a fixed cell for the elastic constants, 7 runs (28 atoms, 16 k-points, spin-polarised): from 55 s (3 steps) to 1.8 min (5 steps) on 16 vCPUs, summing to 9.8 min."]}}